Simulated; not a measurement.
{"fragment": "Mo(N(CH3)2)3N", "formula": "MoC6H18N4", "face": "β-Mo₂N(001)", "about": "Part of a network of reactions for the thermal atomic layer deposition of Mo2N on itself. The slab was cut from the crystal at rev-vdW-DF2's lattice (a = 4.244, c = 7.987 Å), and is 10.3 Å thick, with its lowest 67% of atoms held and Mo and N outermost. In rev-vdW-DF2 it had the lowest surface energy of 12 endings with the film's own formula, of 8 low-index faces that aren't polar, each in its smallest cell. In rev-vdW-DF2's tests of this slab with Cl, CO and an adatom, a finer k-mesh than the energies' moved an energy of adsorption by up to 0.03 eV (1.3%), a wider cell (where the site was the same) by 0.01 eV (0.4%), and more held layers by 0.01 eV (0.6%), where the percentages are of those energies' mean size. In rev-vdW-DF2 3.5% of the bulk crystal's phonon modes are imaginary, down to 125i cm⁻¹, so it may distort, though this slab didn't. By that functional's static energies this ending would take up more N wherever the film is stable, so a lone fragment here binds to a face that would probably be partly covered. Vibrations are taken on a rigid slab, so by the reduced mass the stretch of a bond to one of its N, other than H's, can be a quarter or more too low. The film is taken to be this form of the crystal, though it may grow in another, or be amorphous.", "method": "Plane-wave PAW DFT. rev-vdW-DF2 made the structures and vibrations, from starts that learned potentials proposed, and r²SCAN+rVV10, optB88-vdW and RPBE are single points on those structures. optB88-vdW is close kin to rev-vdW-DF2, so their agreement shows little, and RPBE has no dispersion, so it binds large fragments too weakly. A star marks what is adsorbed. Each fragment is alone in its cell on a clean face, where a film that grows is crowded and rough. Energies are electronic, with no zero-point energy unless they say so. The slab is Mo108N54, with its lowest 108 atoms held, in a cell of 1.62 nm² by 30 Å, with a dipole correction. Its k-mesh is 2×2 shifted for structures and 2×2 shifted for energies, which are extrapolated from a Gaussian smearing of 0.2 eV. Each energy had a search for lower electronic states. rev-vdW-DF2's also tested for a magnet, and the other methods have spin only where it found one. Free molecules and solids were relaxed in rev-vdW-DF2 too, in cells and meshes of their own, and each method has one cutoff for them and the slab. Atoms count as bonded within 1.22 times the sum of their covalent radii plus 0.1 Å, and hollows of different stacking aren't told apart. Wavenumbers are with the slab held still, so by the reduced mass the stretch of a bond to one of its atoms is too low, by up to about half where that atom is much the lighter.", "search": "The learned potential PET-MAD relaxed 112 starts, which were made by docking it at random sites. It then tried 96 changes to the lowest. Another learned potential relaxed 144 more starts. DFT relaxed 4 of the proposed structures.", "known_errors": ["Against 9 binding energies of H, O and small molecules on Ru, Rh and Ir, derived from measurements, the mean absolute error was 0.33 eV (29% of the mean size) in rev-vdW-DF2, 0.49 (43%) in r²SCAN+rVV10, 0.33 (29%) in optB88-vdW and 0.29 (25%) in RPBE. In rev-vdW-DF2, all of them were too strong. RPBE's error is mostly that of NH₃ and two alkanes, which it binds too weakly or not at all. In rev-vdW-DF2, 7 differences between them of over 0.2 eV (0.61 on average) were 25% off, and 100% had the right sign. So rev-vdW-DF2 missed our pass mark (0.2 eV and 25%, with differences under 50% off and 85% right in sign). Trends between faces are barely tested. No measured case had a halogen, a precursor or a large ligand, or was on Mo or a compound.", "In all 26 whole reactions that were checked against tabulated enthalpies (of metal halides, carbonyls and RuO₄), all four methods put the way from the gaseous precursor to the film too far uphill, by a mean 1.6 to 1.9 eV a molecule (47% to 57% of the mean size). Their spread doesn't show this error, and how it's shared among the steps is unknown.", "A random 75 early fragments were searched again, about three times as hard and from another seed. In rev-vdW-DF2 that found a state over 0.1 eV lower (3% of a mean formation energy) in 6 of them, by at most 0.8 eV. The larger ones among them had had about 50 to 65 starts on PET-MAD, where later ones have 112."], "first_starts_that_became_something_else_on_PET-MAD": {"Mo(N(CH3)2)2N* + N(CH3)2*": 11, "Mo(N(CH3)2)3* + N*": 4}, "formation_energy_eV": {"reaction": "Mo(solid) + 6 CH4(g) + 4 NH3(g) → Mo(N(CH3)2)3N* + 9 H2(g)", "rev-vdW-DF2": 2.49, "r²SCAN+rVV10": 2.94, "optB88-vdW": 2.05, "RPBE": 6.55, "range": "4.50 eV, 128% of their mean size (0.89 eV without RPBE)", "signs": "agree"}, "in_rev-vdW-DF2": {"bonded": "Mo to 4 Mo; N to 1 Mo (×3)", "bonds_to_the_slab_Å": {"Mo1–Mo(s)": [2.94, 2.94, 2.97, 3.04], "N15–Mo(s)": [2.15], "N24–Mo(s)": [2.15], "N29–Mo(s)": [2.04]}, "own_bonds_Å": {"Mo1–N6": 2.0, "C2–N6": 1.45, "N6–C7": 1.45, "Mo1–N15": 2.24, "C11–N15": 1.47, "N15–C16": 1.47, "Mo1–N24": 2.24, "C20–N24": 1.47, "N24–C25": 1.47, "Mo1–N29": 1.74}, "bader_charge_e": -0.88, "bader_charges_e": {"Mo1": 1.51, "C2": 0.35, "N6": -1.06, "C7": 0.34, "C11": 0.31, "N15": -1.09, "C16": 0.3, "C20": 0.3, "N24": -1.09, "C25": 0.31, "N29": -0.99}, "work_function_eV": {"clean": 4.16, "with_it": 3.7}, "d_band_centre_of_the_bonded_atoms_when_clean_eV": -0.31, "largest_move_of_a_slab_atom_Å": 0.12, "wavenumbers_cm-1": "53 59 68 93 104 126 138 140 157 169 190 196 210 219 254 259 267 280 286 297 300 313 315 350 352 357 439 444 454 513 527 531 837 908 914 937 1011 1011 1039 1053 1055 1056 1096 1107 1108 1110 1110 1157 1190 1192 1227 1361 1362 1384 1385 1387 1406 1406 1412 1414 1421 1422 1427 1430 1433 1435 1438 1442 1454 2771 2775 2776 2780 2837 2843 2865 2874 2907 2909 2919 2921 2941 3004 3033 3034 3050 3051", "poses_and_their_eV_above_it_on_the_structures_mesh": [["Mo to 4 Mo; N to 1 Mo (×3)", 0.0], ["Mo to 4 Mo; N to 1 Mo (×3)", 0.18], ["Mo to 4 Mo; N to 1 Mo (×2); N to 2 Mo", 0.53]], "structure_Å": "Mo1 0.00 0.00 1.93; C2 0.12 0.00 4.97; H3 0.36 0.90 5.58; H4 0.36 -0.89 5.59; H5 -0.96 0.01 4.77; N6 0.87 0.00 3.73; C7 2.30 0.00 3.93; H8 2.64 0.89 4.50; H9 2.64 -0.89 4.50; H10 2.83 0.00 2.96; C11 1.23 -2.83 2.61; H12 1.32 -3.91 2.32; H13 2.14 -2.31 2.31; H14 1.15 -2.80 3.71; N15 0.04 -2.23 1.99; C16 -1.14 -2.87 2.60; H17 -2.06 -2.38 2.28; H18 -1.08 -2.81 3.70; H19 -1.18 -3.95 2.33; C20 -1.14 2.87 2.60; H21 -1.08 2.81 3.70; H22 -2.06 2.38 2.28; H23 -1.18 3.95 2.33; N24 0.04 2.23 1.99; C25 1.23 2.83 2.61; H26 1.15 2.80 3.71; H27 2.14 2.31 2.31; H28 1.32 3.91 2.32; N29 -1.73 0.00 1.78; Mo(s) 2.10 0.00 -0.27; Mo(s) -2.04 0.00 -0.24; Mo(s) 0.08 -2.07 -0.16; Mo(s) 0.08 2.07 -0.16"}, "run_times": ["a search for a fragment's poses with the learned potential PET-MAD (191 atoms): 1,844 s on 16 vCPUs (AMD EPYC).", "relaxations with a learned potential, and not DFT (191 atoms): 44 s on one shared H100.", "rev-vdW-DF2 relaxation of a slab, 5 runs (162 to 191 atoms): 446 to 1,938 s each on 16 vCPUs (AMD EPYC, Intel Xeon).", "rev-vdW-DF2 single point on a slab, with a search for lower electronic states, 3 runs (162 to 191 atoms): 199 to 1,209 s each on 16 vCPUs (AMD EPYC, Intel Xeon).", "r²SCAN+rVV10 single point on a slab, with a search for lower electronic states, 2 runs (162 to 191 atoms): 519 to 621 s each on 16 vCPUs (AMD EPYC, Intel Xeon).", "optB88-vdW single point on a slab, with a search for lower electronic states, 2 runs (162 to 191 atoms): 106 to 121 s each on 16 vCPUs (AMD EPYC).", "RPBE single point on a slab, with a search for lower electronic states, 2 runs (162 to 191 atoms): 95 to 101 s each on 16 vCPUs (AMD EPYC, Intel Xeon).", "rev-vdW-DF2 force constants of an adsorbate by finite differences in the DFT code, 5 runs (191 atoms): 2,208 to 8,932 s each on 16 vCPUs (AMD EPYC, Intel Xeon)."]}